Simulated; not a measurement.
{"formula": "Ca3Fe4Ge4", "space_group": "I-43m", "property": "altermagnetism and spin splitting", "method": {"name": "r²SCAN", "program": "dft", "known_error": "Its classing of a given order agreed with a second analysis for all 137 antiferromagnets in our tests, so it is as sure as the calculated order and structure."}, "notes": ["The remaining notes are on the crystal's structure and ground state.", "r²SCAN puts the magnetic metals Cr, Fe and Co too low in energy beside many of their compounds, so one that has been made can seem unstable, most of all where that element is among its competing phases.", "r²SCAN can give a metal moments that are too large, or that the real one lacks, and can choose the wrong order."], "caution": "The crystal's structure or ground state is in some doubt; see the notes after the results.", "structure": {"cell": {"a": 7.477}, "sites": [["Ca", "6b", 0, 0.5, 0.5], ["Fe", "8c", 0.119, 0.119, 0.119], ["Ge", "8c", 0.3033, 0.3033, 0.3033]], "relaxed_in": "r²SCAN", "starting_structure": "a calculated one from the Alexandria database"}, "values": {"is_altermagnet": false, "largest_spin_moment_within_a_sphere_μB": 2.65, "best_other_order_less_best_altermagnet_meV_per_magnetic_atom": -70}, "ground_state": {"method": "r²SCAN", "program": "dft", "energy_above_hull_meV_per_atom": 99, "magnetic_order": "antiferromagnetic", "kind_of_order_is_decided_in_this_method": false}, "notes_on_the_results": {"notes": ["In the calculated order, spins are parallel out to 2.52 Å, and opposed in all of the Fe–Fe pairs at 4.65 Å and in none at 5.97 Å. The real crystal's pattern can be another.", "It isn't an altermagnet, since a translation takes one spin's atoms to the other's, which makes the two spins' bands the same at every k-point. Of the orders that were searched, the best altermagnet lies 70 meV per Fe higher. That compares the best order of each sort on the structure and k-points of the search's rougher runs, and so leaves out what each gains by relaxing.", "The remaining notes are on the crystal's structure and ground state.", "The magnetic order is undecided, since the lowest states are too close to rank with confidence."]}}